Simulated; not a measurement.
{"material": "amorphous SiO₂/largely crystalline HfO₂ with an oxide layer of 50% Ce and 50% Gd, at 10.9×10¹⁴ cations/cm²", "family": "thinner and thicker dipole layers between amorphous silica and largely crystalline hafnia", "design": {"dopant": "Ce", "codopant": "Gd", "share": 50, "cations": 12}, "added_cations_1e14_per_cm2": {"Ce": 5.44, "Gd": 5.44}, "method": "Learned potentials made this structure. NEP89 quenched the two films, and PET-MAD relaxed them, and then, with every mass set to 25 u, melted the middle of the stack at 5000 K, held it at 3200 K for 4.5 ps, cooled it to 1400 K in 9 ps and then to 100 K, and relaxed it. r²SCAN in VASP at 420 eV (PAW, Γ point, dipole correction) then relaxed it for up to 12 steps, towards 0.12 eV/Å. Atoms tagged 0 stayed where the potentials put them, and those tagged 2 moved as one body. A threshold shift is the vacuum step of a blank, which is the same stack with a layer of HfO₂, less this stack's. The learned potential is poor for open 4f shells, so it melted Y in place of Gd, and only the DFT relaxation tells the two apart. There Gd is trivalent, with its 4f electrons held in the core, so their levels are left out of the gap. Our DFT code has no PAW file of Eu, Gd or Yb with 4f in the core, so VASP calculated these cells. The undoped ones are our DFT code's. The blank's layer has as many cations as this one. What HSE06 adds to the blank is taken from a blank with eight. No cell was tested for whether bonds still join the silica to the hafnia.", "check_against_measurements": "At this dose the method failed its check. With La, Al and Y, mean shifts from the blank were 0.37 V off, where predicting no shift gives 0.29, though the three came out in the measured order. From the stack with no layer, which wasn't the check's zero, they were 0.20 V off. The measured values were interpolated or scaled from other doses, and the other elements and quantities are unchecked at this one. No measured shift was compared for Ce. Measured with Gd alone, in other stacks: about −0.35 V from a cap of unknown dose, though +0.11 V without the gate's silicon overlayer (Caraveo-Frescas et al., Applied Physics Letters, 2012).", "limits": "There is no silicon channel, gate metal or fixed charge, and the layer was put at the interface by hand. The potentials have no explicit long-range electrostatics. PET-MAD's energies favour large dipoles more than r²SCAN's do, so it probably exaggerates differences between layers. The slab's free faces can set its gap. The melt's height is fixed by an assumed volume for each oxide, which the added thickness mostly repeats.", "note": "This is one small glass. Its step scatters from glass to glass by 0.6 to 1.2 V, depending on the layer, so only the mean of many is a prediction. A state's shares are of its weight inside VASP's PAW spheres, and another division would give other shares.", "zero_of_the_shifts": "The blank only adds HfO₂ to HfO₂, which should shift nothing, yet its vacuum step lies 0.41 ± 0.05 V from that of the stack with no layer, for an unknown cause. So the zero of these shifts is unsure by about that much, and those from the blank were mostly more negative than the measured ones.", "threshold_shift_of_all_cells_V": {"mean": -0.702, "standard_error": 0.07, "cells": 125, "mean_from_the_stack_with_no_layer": -0.285}, "r2SCAN": {"vacuum_step_hafnia_less_silica_eV": -1.588, "slab_gap_eV": 1.075, "highest_filled_state_shares": {"O": 0.93, "Si": 0.01, "Hf": 0.0, "Gd": 0.01, "Ce": 0.06}, "lowest_empty_state_shares": {"O": 0.01, "Si": 0.0, "Hf": 0.0, "Gd": 0.0, "Ce": 0.99}, "threshold_shift_V": 0.19, "largest_force_left_eV_per_angstrom": 0.963, "dopants": {"Ce": {"effective_coordination_number": 5.19, "oxygen_bond_angstrom": 2.251, "share_of_its_oxygens_on_Si": 0.39, "share_of_its_oxygens_on_Hf": 0.39}, "Gd": {"effective_coordination_number": 6.07, "oxygen_bond_angstrom": 2.316, "share_of_its_oxygens_on_Si": 0.62, "share_of_its_oxygens_on_Hf": 0.24}}, "Si_O_Si_bridges": 38, "oxygens_on_one_Si": 20, "O_O_bonds": 0}, "structure_from_the_learned_potentials": {"cell_angstrom": [10.5, 10.5, 31.0], "elements": "O Si O O O Si Si Si Si O O Si O O Si O O Si O O O Si O O O O O Si Si Si O O O O O Si O Si O Si O O O Si Si O O O Si Si O O Si O Si O O O O O O Si O O Si O O O O O O Si Hf O O Hf O Hf O Hf O O Hf O Hf O O O O O Hf Hf Hf O O Hf O O O Hf O Hf O Hf O O O O Hf Hf Hf Hf O Hf O O O Hf O O O O O Hf O Hf O O O O Hf O O O O Hf O O O O O Hf O O O Gd O O O O Ce O Gd O O O O Ce Ce O Gd O Ce O Gd O O O Ce O O Ce Gd O Gd O O", "tags": "000101101000011110101101111000110100010111000001100111101000011001010111222211211122221111112221221122221111221112222112212122111112211121222211111111111111111111111111111111111", "positions_angstrom": [[9.705, 2.914, 5.38], [5.353, 4.503, 6.791], [2.316, 9.972, 5.905], [8.652, 4.677, 11.378], [0.91, 6.389, 7.72], [0.369, 6.973, 11.15], [4.608, 9.477, 11.834], [0.956, 6.766, 6.121], [2.734, 5.19, 16.819], [6.154, 0.969, 7.986], [7.594, 1.298, 5.818], [10.492, 2.656, 8.53], [0.578, 3.699, 7.435], [7.212, 1.15, 10.892], [4.641, 0.628, 17.286], [9.525, 7.238, 10.283], [6.562, 7.344, 16.515], [9.18, 1.547, 6.156], [4.835, 10.263, 10.352], [6.654, 5.392, 6.411], [0.541, 5.422, 11.67], [7.233, 7.368, 15.012], [1.204, 1.643, 8.908], [6.394, 2.617, 13.815], [8.7, 9.82, 12.148], [5.26, 0.101, 12.809], [1.656, 7.142, 10.188], [7.882, 5.614, 7.417], [3.874, 9.891, 6.441], [2.011, 6.292, 8.906], [2.85, 8.581, 18.132], [7.065, 6.421, 10.397], [5.508, 2.968, 6.274], [2.556, 4.455, 18.268], [10.183, 0.298, 5.807], [0.75, 9.684, 6.37], [4.953, 0.424, 5.738], [8.031, 7.55, 9.656], [9.308, 1.839, 7.755], [3.947, 3.914, 9.48], [1.375, 10.056, 10.609], [6.352, 4.04, 11.059], [0.666, 5.363, 5.298], [6.073, 1.426, 6.42], [3.725, 6.947, 6.603], [9.153, 5.271, 6.572], [5.13, 4.514, 8.412], [2.501, 4.691, 9.095], [10.143, 4.079, 11.303], [10.303, 4.247, 6.113], [4.221, 5.457, 6.146], [10.164, 3.56, 9.792], [0.606, 0.144, 9.333], [7.127, 8.905, 14.457], [7.466, 4.801, 10.253], [3.804, 10.355, 8.005], [5.623, 10.456, 18.408], [2.442, 7.147, 5.668], [4.506, 8.368, 6.366], [0.769, 9.697, 8.003], [0.193, 8.203, 5.904], [8.216, 10.43, 10.7], [9.568, 0.294, 9.833], [7.91, 7.113, 8.067], [4.909, 0.551, 8.955], [0.095, 3.919, 14.798], [7.689, 4.542, 8.638], [4.315, 2.191, 9.472], [3.37, 6.848, 8.2], [5.142, 7.984, 11.83], [7.619, 9.077, 9.889], [1.48, 9.55, 12.149], [0.984, 6.475, 25.263], [0.976, 2.473, 23.695], [0.984, 4.998, 23.88], [4.482, 1.221, 25.276], [9.683, 1.129, 21.414], [2.83, 9.996, 19.783], [2.734, 5.325, 25.696], [0.781, 2.396, 21.592], [4.484, 3.674, 20.136], [6.443, 4.206, 18.169], [6.232, 3.884, 24.169], [6.234, 0.073, 25.702], [0.98, 1.218, 25.275], [7.98, 10.252, 23.881], [4.644, 8.783, 19.973], [1.001, 8.893, 19.935], [2.735, 8.938, 21.87], [9.718, 3.569, 22.128], [6.242, 4.967, 20.168], [4.64, 2.389, 21.633], [7.983, 6.474, 25.266], [4.479, 7.722, 23.688], [0.982, 10.253, 23.874], [9.686, 5.319, 19.646], [2.731, 2.515, 25.65], [7.977, 2.475, 23.69], [4.348, 4.697, 13.797], [0.924, 7.709, 18.118], [6.235, 7.764, 25.643], [7.982, 1.223, 25.274], [4.483, 10.249, 23.887], [2.732, 3.883, 24.174], [9.731, 6.604, 18.1], [0.91, 3.751, 20.096], [10.326, 9.272, 17.666], [6.303, 3.71, 21.951], [6.232, 9.136, 24.171], [9.731, 9.139, 24.16], [6.182, 10.26, 20.399], [2.791, 4.903, 20.291], [1.449, 1.085, 20.042], [4.483, 6.469, 25.271], [2.726, 7.767, 25.641], [9.725, 2.519, 25.652], [7.978, 7.724, 23.681], [0.962, 7.593, 21.557], [2.755, 6.307, 21.783], [9.733, 5.33, 25.694], [4.482, 4.998, 23.88], [7.646, 1.216, 19.695], [9.733, 7.77, 25.631], [4.495, 7.488, 21.546], [4.479, 2.471, 23.691], [2.731, 9.135, 24.166], [1.471, 6.241, 16.617], [4.147, 5.985, 16.682], [9.774, 6.374, 21.451], [6.183, 8.918, 22.05], [8.002, 7.573, 21.488], [9.734, 0.075, 25.691], [6.232, 5.323, 25.694], [9.756, 8.806, 22.043], [4.162, 0.713, 20.708], [8.044, 2.348, 21.525], [2.728, 0.073, 25.695], [7.814, 6.26, 19.856], [7.982, 5.002, 23.878], [0.984, 7.724, 23.677], [6.229, 2.516, 25.645], [9.73, 3.886, 24.175], [6.204, 6.396, 21.738], [1.21, 6.354, 19.751], [5.437, 1.835, 16.483], [8.73, 2.839, 13.973], [3.178, 0.921, 17.991], [8.469, 0.817, 14.735], [8.872, 7.183, 15.033], [7.834, 9.043, 20.056], [5.599, 4.225, 15.369], [9.844, 1.471, 18.098], [9.742, 5.412, 16.17], [2.751, 3.892, 15.832], [6.352, 1.189, 21.855], [7.901, 3.966, 15.745], [9.816, 4.03, 17.922], [4.884, 7.941, 17.675], [9.658, 10.33, 19.487], [3.98, 4.274, 11.057], [6.154, 0.412, 14.733], [6.533, 6.186, 14.116], [2.041, 3.598, 13.667], [8.166, 3.768, 20.046], [5.322, 5.891, 12.169], [4.679, 9.878, 16.196], [3.178, 2.234, 13.004], [2.714, 3.382, 21.98], [7.928, 2.788, 17.937], [3.052, 9.36, 12.32], [4.499, 6.185, 19.782], [9.369, 9.48, 14.066], [5.331, 2.201, 11.806], [10.435, 2.956, 12.38], [1.313, 2.501, 18.221], [0.62, 8.084, 12.301], [0.759, 10.353, 13.342]]}, "structure_after_r2SCAN": {"cell_angstrom": [10.5, 10.5, 31.0], "elements": "O Si O O O Si Si Si Si O O Si O O Si O O Si O O O Si O O O O O Si Si Si O O O O O Si O Si O Si O O O Si Si O O O Si Si O O Si O Si O O O O O O Si O O Si O O O O O O Si Hf O O Hf O Hf O Hf O O Hf O Hf O O O O O Hf Hf Hf O O Hf O O O Hf O Hf O Hf O O O O Hf Hf Hf Hf O Hf O O O Hf O O O O O Hf O Hf O O O O Hf O O O O Hf O O O O O Hf O O O Gd O O O O Ce O Gd O O O O Ce Ce O Gd O Ce O Gd O O O Ce O O Ce Gd O Gd O O", "tags": "000101101000011110101101111000110100010111000001100111101000011001010111222211211122221111112221221122221111221112222112212122111112211121222211111111111111111111111111111111111", "positions_angstrom": [[9.705, 2.914, 5.38], [5.353, 4.503, 6.791], [2.316, 9.972, 5.905], [8.634, 4.258, 11.426], [0.91, 6.389, 7.72], [0.403, 6.917, 11.171], [4.639, 9.224, 11.64], [0.956, 6.766, 6.121], [3.277, 4.599, 16.135], [6.154, 0.969, 7.986], [7.594, 1.298, 5.818], [10.492, 2.656, 8.53], [0.578, 3.699, 7.435], [7.303, 1.053, 10.801], [5.14, 0.026, 16.68], [9.639, 7.121, 10.198], [7.184, 6.623, 16.153], [9.18, 1.547, 6.156], [4.859, 10.16, 10.272], [6.654, 5.392, 6.411], [0.442, 5.376, 11.738], [7.77, 6.753, 14.634], [1.204, 1.643, 8.908], [7.012, 1.999, 13.541], [8.785, 10.248, 12.513], [5.449, -0.303, 12.625], [1.729, 7.046, 10.267], [7.882, 5.614, 7.417], [3.874, 9.891, 6.441], [2.011, 6.292, 8.906], [3.368, 7.934, 17.492], [7.251, 6.27, 10.483], [5.508, 2.968, 6.274], [3.174, 3.962, 17.62], [10.183, 0.298, 5.807], [0.75, 9.684, 6.37], [4.953, 0.424, 5.738], [8.109, 7.451, 9.701], [9.308, 1.839, 7.755], [3.939, 3.853, 9.448], [1.528, 10.052, 10.579], [6.273, 3.924, 10.836], [0.666, 5.363, 5.298], [6.073, 1.426, 6.42], [3.725, 6.947, 6.603], [9.153, 5.271, 6.572], [5.13, 4.514, 8.412], [2.508, 4.675, 9.059], [10.204, 3.998, 11.194], [10.303, 4.247, 6.113], [4.221, 5.457, 6.146], [10.137, 3.75, 9.625], [0.667, 0.127, 9.344], [7.725, 8.341, 14.284], [7.543, 4.636, 10.246], [3.804, 10.355, 8.005], [6.279, 10.036, 17.739], [2.442, 7.147, 5.668], [4.506, 8.368, 6.366], [0.769, 9.697, 8.003], [0.193, 8.203, 5.904], [8.358, 10.363, 10.895], [9.673, 0.183, 9.967], [7.91, 7.113, 8.067], [4.909, 0.551, 8.955], [0.61, 3.033, 14.388], [7.689, 4.542, 8.638], [4.307, 2.154, 9.418], [3.37, 6.848, 8.2], [5.09, 7.706, 11.475], [7.786, 8.936, 10.192], [1.597, 9.517, 12.102], [1.59, 5.893, 24.474], [1.581, 1.891, 22.906], [1.589, 4.416, 23.09], [5.087, 0.639, 24.486], [10.293, 0.526, 20.755], [3.37, 9.389, 19.129], [3.339, 4.742, 24.906], [1.403, 1.802, 20.84], [5.081, 3.093, 19.391], [7.002, 3.571, 17.381], [6.837, 3.302, 23.38], [6.839, -0.509, 24.912], [1.586, 0.636, 24.486], [8.585, 9.669, 23.092], [5.265, 8.211, 19.212], [1.459, 8.297, 19.086], [3.271, 8.356, 21.031], [10.32, 2.986, 21.328], [6.857, 4.345, 19.384], [5.236, 1.789, 20.866], [8.588, 5.892, 24.477], [5.084, 7.14, 22.898], [1.587, 9.671, 23.084], [10.312, 4.684, 18.98], [3.336, 1.933, 24.86], [8.583, 1.892, 22.9], [4.962, 3.733, 13.368], [1.438, 7.126, 17.306], [6.84, 7.182, 24.854], [8.587, 0.64, 24.484], [5.088, 9.667, 23.097], [3.337, 3.3, 23.384], [10.331, 5.967, 17.441], [1.555, 3.155, 19.369], [10.833, 8.596, 16.518], [6.912, 3.104, 21.162], [6.837, 8.554, 23.382], [10.336, 8.557, 23.37], [6.795, 9.674, 19.653], [3.388, 4.332, 19.588], [2.042, 0.451, 19.404], [5.088, 5.887, 24.481], [3.331, 7.185, 24.851], [10.33, 1.936, 24.862], [8.583, 7.142, 22.891], [1.537, 6.993, 20.78], [3.382, 5.746, 21.048], [10.338, 4.747, 24.904], [5.087, 4.416, 23.091], [8.362, 0.566, 18.982], [10.338, 7.187, 24.841], [5.13, 6.883, 20.775], [5.084, 1.888, 22.901], [3.336, 8.553, 23.376], [2.043, 5.668, 15.874], [4.69, 5.37, 15.934], [10.369, 5.759, 20.754], [6.786, 8.303, 21.273], [8.589, 6.944, 20.732], [10.339, -0.508, 24.902], [6.838, 4.74, 24.905], [10.353, 8.209, 21.24], [4.748, 0.099, 19.998], [8.656, 1.759, 20.777], [3.333, -0.51, 24.905], [8.442, 5.619, 19.149], [8.587, 4.419, 23.089], [1.59, 7.141, 22.888], [6.834, 1.933, 24.855], [10.336, 3.304, 23.385], [6.793, 5.778, 20.966], [1.803, 5.772, 19.043], [5.778, 1.269, 15.842], [9.318, 1.907, 13.501], [3.695, 0.272, 17.383], [8.916, 0.339, 15.084], [9.386, 6.543, 14.488], [8.432, 8.422, 19.289], [6.227, 3.545, 15.018], [10.576, 0.792, 17.504], [10.262, 4.737, 15.512], [3.11, 3.213, 15.314], [6.954, 0.609, 21.069], [8.525, 3.311, 15.218], [10.471, 3.373, 17.279], [5.388, 7.301, 17.06], [10.249, 9.75, 18.891], [3.833, 4.158, 11.059], [6.724, -0.172, 14.297], [6.876, 5.722, 13.759], [2.415, 3.059, 13.089], [8.756, 3.141, 19.266], [5.386, 5.641, 12.031], [5.17, 9.213, 15.676], [3.342, 1.561, 12.437], [3.329, 2.792, 21.226], [8.649, 2.084, 17.183], [3.123, 9.093, 12.268], [5.12, 5.617, 19.017], [9.91, 9.083, 14.442], [5.54, 2.011, 11.799], [10.813, 2.711, 11.859], [1.967, 1.969, 17.384], [0.596, 8.105, 12.277], [0.933, 10.343, 13.328]]}, "run_times": ["melt and quench of 2 cells with the learned potential PET-MAD, 64 runs (177 atoms): 2,506 to 5,642 s each on 4 vCPUs (AMD EPYC, Intel Xeon).", "r²SCAN relaxation in VASP, 128 runs (177 atoms): 2,319 to 20,330 s each on 16 vCPUs (AMD EPYC, Intel Xeon).", "HSE06 single point in VASP, 4 runs (177 atoms): 1,984 to 5,320 s each on 16 vCPUs (AMD EPYC)."]}